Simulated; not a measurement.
{"formula": "La2WO6", "space_group": "P2/c", "property": "spin–orbit splittings at the band edges", "method": {"name": "r²SCAN with spin–orbit coupling", "program": "dft", "known_error": "In our tests on 11 semiconductors with no atom heavier than tellurium, r²SCAN's split-off energies were typically 5% under the measured ones (in Carrier and Wei, arXiv:cond-mat/0403409), while its gaps are usually too narrow, and its spin splittings have had only one test against measurement (Sakano et al., arXiv:1205.3005)."}, "notes": ["The bands, and so the gap, were made self-consistent with spin–orbit coupling, with no atom moved.", "The crystal has an inversion, which with time reversal keeps every level twofold, so no band's spins are split.", "Coordinates of k are in the reciprocal axes of the conventional cell.", "The remaining notes are on the crystal's structure and ground state.", "In a wide-gap oxide of Ti, V, Nb, Ta, Mo or W, the gap in r²SCAN is typically 0 to 15% below the measured edge of absorption, by our tests."], "values": {"r²SCAN_gap_without_the_coupling_eV": 3.64, "r²SCAN_gap_with_the_coupling_eV": 3.59, "valence_top_at": "near k = (0, 0, 0.17)", "conduction_bottom_at": "near k = (0.33, 0, −0.58)", "valence_spin_splitting_meV": 0, "valence_spin_splitting_coefficient_α_eV_Å": 0, "conduction_spin_splitting_meV": 0, "conduction_spin_splitting_coefficient_α_eV_Å": 0}, "structure": {"cell": {"a": 7.903, "b": 5.603, "c": 11.913, "beta": 102.71}, "sites": [["La", "2e", 0, 0.184, 0.25], ["La", "2f", 0.5, 0.2341, 0.25], ["La", "4g", 0.3037, 0.2946, 0.9248], ["W", "4g", 0.2219, 0.2531, 0.6125], ["O", "4g", -0.0019, 0.1392, 0.8912], ["O", "4g", 0.1441, 0.3511, 0.4614], ["O", "4g", 0.2068, 0.5008, 0.2227], ["O", "4g", 0.2764, 0.0419, 0.7631], ["O", "4g", 0.3613, -0.0094, 0.072], ["O", "4g", 0.4322, 0.468, 0.6035]], "relaxed_in": "r²SCAN", "starting_structure": "a calculated one from the Materials Project"}, "ground_state": {"method": "r²SCAN", "program": "dft", "energy_above_hull_meV_per_atom": 19, "magnetic_order": "none"}, "notes_on_the_results": {"notes": ["Without the coupling, neither edge is a threefold level that lies clear of the other bands, so no split-off energy is given.", "The remaining notes are on the crystal's structure and ground state.", "The crystal lies 19 meV per atom above another structure of this formula, one from the Materials Project in space group P2_12_12_1."]}, "run_times": {"this_property": ["r²SCAN+SOC single point with band energies (36 atoms, 18 k-points, with a search for the band edges over many further k-points): 53 s on 16 vCPUs (AMD EPYC)."]}}